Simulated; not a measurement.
{"formula": "Ca3ReO6", "space_group": "P2_1/c", "property": "magnetic ground state among collinear orders", "method": {"name": "r²SCAN", "program": "dft", "known_error": "On insulators without a U in our tests, it told rightly whether a magnet has a net moment or is an antiferromagnet in 124 of 135, missed measured ordered moments by 0.4 μB on average, and gave an order to 9 of 22 that really have none. Its competing phases and elements may have used one too. Put on one zero, their energies agreed within 0.13 meV per atom in nine of ten, but about one magnetic run in fifty ended in another state."}, "notes": ["The moments are spins alone, and a site's is that within a sphere whose radius is about 0.4 of its atom's shortest bond. That holds only a third to three quarters of a 4d or 5d ion's spin.", "A label such as O1 counts that element's sites, in the structure's order.", "The values with spin–orbit coupling rest on a further run, with no atom moved and the spins started along c. All the others leave it out.", "A real form can lie above another if it is made at high pressure or temperature. DFT can also misrank two forms, as r²SCAN puts rutile above anatase, and hcp Co above bcc.", "The magnetic orders were compared without spin–orbit coupling, which is strong on Re, and can change which is lowest."], "caution": "Some of these results are doubtful; see the notes after them.", "values": {"magnetic_order": "antiferromagnetic", "kind_of_order_is_decided_in_this_method": false, "net_moment_μB_per_formula_unit": 0.0, "site_moments_μB": {"Re": [0.41, -0.41], "O1": [0.04, -0.04], "O3": [0.04, -0.04]}, "with_spin_orbit": {"sizes_of_spin_moments_μB": {"Re": 0.39}}, "without_it_on_the_same_k_points": {"sizes_of_spin_moments_μB": {"Re": 0.41}}, "list_of_orders": [{"order": "the ground state's order (spins opposed in all of the Re–Re pairs at 5.50 Å, none at 5.64 Å, all at 5.67 Å and none at 5.81 Å)", "energy_meV_per_magnetic_atom": -0.7}, {"order": "parallel spins", "energy_meV_per_magnetic_atom": 0}, {"order": "spins opposed in all of the Re–Re pairs at 5.50 Å, half at 5.64 Å, half at 5.67 Å and none at 5.81 Å", "energy_meV_per_magnetic_atom": 4.6}, {"order": "spins opposed in none of the Re–Re pairs at 5.50 Å, half at 5.64 Å, half at 5.67 Å and none at 5.81 Å", "energy_meV_per_magnetic_atom": 5.7}]}, "structure": {"cell": {"a": 5.496, "b": 5.809, "c": 9.677, "beta": 124.21}, "sites": [["Ca", "2a", 0, 0, 0], ["Ca", "4e", 0.2597, 0.0598, 0.7464], ["Re", "2d", 0.5, 0, 0.5], ["O", "4e", 0.1606, 0.0543, 0.2737], ["O", "4e", 0.2641, 0.6701, 0.0464], ["O", "4e", 0.4028, 0.2208, 0.071]], "relaxed_in": "r²SCAN", "starting_structure": "a calculated one from the Materials Project"}, "ground_state": {"method": "r²SCAN", "program": "dft", "energy_above_hull_meV_per_atom": 6}, "notes_on_the_results": {"notes": ["By their coarse meshes of k-points, the list's energies can be several meV off.", "The crystal lies 6 meV per atom above another structure of this formula, one from OQMD in space group R-3.", "The magnetic order is undecided, since the lowest states are too close to rank with confidence. One of them has a net moment of 1.0 μB per formula unit, and the values are for another. Spins are opposed in all of the Re–Re pairs at 5.50 Å and in none at 5.64 Å. The spins form alternating (100) layers, 4.5 Å apart.", "This is the lowest state found from ten collinear starts. The list's distances and energies, per Re, are from rougher runs with fewer k-points, on the structure relaxed from parallel spins. With the full k-points, and relaxed only where that promised a gain, this state lies 0.6 meV per Re below parallel spins. Relaxing this order promised next to no gain, so its structure is the one to which the parallel start relaxed. The gap depends on the order: in r²SCAN and on the same k-points, another state, with a net moment of 1.0 μB per formula unit, has no gap. The list leaves out further states, from +7.8 up.", "The ground state's band edges weren't searched for again with spin–orbit coupling, so its gap with that may be too wide.", "Without a U, the gap in r²SCAN of a compound with moments on an open d shell can be several times too narrow."]}}